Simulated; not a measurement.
{"material": "amorphous Si₉₁H₉ at 2.272 g/cm³", "family": "covalent amorphous films", "design": {"base": "Si", "second": "H", "second_percent": 9, "third": null, "third_percent": 0, "fourth": null, "fourth_percent": 0, "packing": 99}, "nominal_atomic_percent": {"H": 9.0, "Si": 91.0}, "method": "One cell of this glass, which learned potentials quenched from the melt and DFT then relaxed. One cell's values scatter about the glass's. Springs hindered gas molecules from forming while it was hot, and where there is Si they also hinder any O from bonding to C or H. The density is an input. So fast a quench leaves far more dangling bonds than a real film has, and the composition may really crystallise or unmix. VASP then calculated the cells in r²SCAN+rVV10 at one k-point, without spin. A cell counts as relaxed if no force is over 0.15 eV/Å. A learned potential proposes how the ions follow a strain or a field, and directions in which it slides are pinned. That can leave one cell's modulus a fifth too high. The moduli are Voigt's averages, an upper bound. Neighbours are counted within 0.4 Å of the sum of their covalent radii but not across four-membered rings, and their means are over the atoms other than hydrogen. The mean bond length averages each kind of bond's median, and leaves out bonds to hydrogen. The formation energy is from the elements' crystals and molecules, whose runs had their own cutoff and k-meshes, with no correction. The electrons' responses are plain r²SCAN's. The spectrum is of independent electrons on a finer mesh, with the empty bands raised by HSE06's shift. The index is at 633 nm, from ε∞ in a finite field, with that spectrum's dispersion. A defect's absorption can pull a cell's index below √ε∞.", "check_against_measurements": {"summary": "Against measurements on deposited films, at their measured densities, this method's mean error, and its root-mean-square error in a change, were: Young's modulus 15% high and 31% (9 cases, and 4 with no value); index 31% high and 76% (10 cases, and 7 with no value); dielectric constant κ 4% low and 23% (13 cases, and 1 with no value). Over amorphous materials of all sorts, they were 1% high and 2% for 50 bond lengths, and 1% high and 13% for 53 coordination numbers. The index did no better than predicting no change. No formation energy or thermal conductivity was compared.", "properties": {"Young's modulus": {"bar": "missed, with an error in a change of 31%, against a bar of 22% and 143% for predicting no change", "least_change_taken_as_resolved": "37%"}, "dielectric constant κ": {"bar": "missed, with an error in a change of 23%, against a bar of 15% and 40% for predicting no change", "least_change_taken_as_resolved": "27%"}, "mean bond length": {"bar": "missed, with an error in a change of 2.7% among films, against a bar of 2% and 22% for predicting no change", "least_change_taken_as_resolved": "4%"}, "mean coordination number": {"bar": "missed, with an error in a change of 13% (15% among films), against a bar of 10% and 69% for predicting no change", "least_change_taken_as_resolved": "17%"}}, "failed": {"refractive index": "an error in a change of 76%, against a bar of 3.5% and 18% for predicting no change"}}, "atoms_in_the_cell": {"H": 10, "Si": 100}, "density_g_per_cm3": 2.272, "youngs_modulus_gpa": 113.766, "mean_coordination": 3.96, "mean_bond_length_angstrom": 2.36, "formation_energy_ev_per_atom": 0.253, "pressure_gpa": 0.294, "bulk_modulus_gpa": 74.324, "shear_modulus_gpa": 45.693, "failures": [], "structure_from_the_learned_potential": {"cubic_cell_side_angstrom": 12.724, "positions_angstrom": {"H": [[6.837, 5.739, 6.356], [6.717, 1.3, 10.703], [5.111, 2.554, 8.755], [9.47, 1.607, 12.204], [6.488, 4.481, 8.737], [1.006, 9.2, 7.379], [9.662, 9.581, 0.447], [10.559, 9.918, 2.385], [8.85, 5.963, 12.344], [11.344, 5.665, 6.14]], "Si": [[9.382, 0.053, 2.216], [3.58, 10.309, 5.566], [2.952, 12.147, 0.566], [1.374, 6.479, 5.858], [2.946, 5.454, 9.05], [10.335, 7.925, 10.468], [7.976, 9.104, 8.213], [5.537, 10.22, 11.152], [4.57, 8.171, 10.291], [8.054, 5.37, 2.618], [5.728, 10.581, 2.696], [6.289, 12.353, 7.788], [4.516, 12.287, 11.61], [0.522, 1.392, 2.898], [7.115, 10.928, 9.502], [10.503, 3.338, 4.545], [1.491, 5.753, 0.646], [4.078, 3.15, 1.581], [3.188, 0.428, 9.917], [3.878, 4.253, 10.873], [10.3, 7.566, 3.941], [12.032, 6.744, 6.929], [12.523, 3.545, 3.401], [8.897, 6.67, 0.939], [9.737, 11.951, 6.197], [8.784, 11.391, 4.048], [8.775, 12.237, 10.662], [8.27, 3.644, 10.262], [5.08, 3.737, 3.611], [5.773, 3.533, 7.842], [11.014, 6.204, 9.011], [11.069, 6.826, 1.701], [4.565, 8.603, 7.923], [12.274, 12.685, 12.202], [12.294, 0.212, 8.775], [0.167, 9.761, 4.395], [12.28, 4.846, 1.499], [9.422, 5.443, 4.538], [12.243, 4.675, 10.233], [11.748, 3.657, 12.296], [1.252, 11.133, 12.054], [6.438, 8.924, 6.447], [8.141, 5.007, 6.458], [11.196, 2.364, 9.032], [4.012, 0.171, 7.805], [11.708, 7.795, 12.342], [5.159, 6.817, 0.908], [2.655, 1.515, 6.278], [1.344, 4.331, 4.999], [2.242, 1.57, 1.29], [6.71, 10.322, 0.517], [11.896, 0.176, 6.397], [3.625, 7.033, 6.405], [6.612, 12.274, 4.066], [1.532, 7.766, 1.674], [5.786, 11.102, 5.886], [3.758, 8.237, 4.391], [8.99, 1.543, 9.441], [11.949, 10.445, 2.372], [6.329, 0.933, 12.1], [11.294, 8.674, 5.795], [3.465, 3.487, 5.275], [3.632, 5.066, 0.354], [10.04, 9.902, 7.373], [9.494, 3.108, 12.235], [11.019, 11.776, 10.373], [1.097, 0.392, 4.934], [8.46, 8.932, 1.055], [3.284, 10.614, 7.824], [3.701, 8.419, 1.96], [4.092, 4.879, 7.051], [6.12, 2.963, 0.442], [2.307, 2.48, 10.511], [0.69, 6.507, 11.365], [6.185, 6.757, 11.354], [8.837, 5.397, 8.73], [0.738, 2.018, 12.195], [8.08, 7.377, 9.865], [8.267, 0.831, 7.328], [1.425, 11.608, 9.702], [8.875, 2.104, 3.213], [0.294, 9.412, 0.573], [6.725, 2.034, 4.203], [2.259, 7.578, 9.961], [2.023, 11.166, 4.197], [7.362, 2.743, 6.334], [3.442, 10.737, 2.327], [8.533, 9.057, 3.413], [1.379, 7.861, 3.984], [6.196, 4.332, 11.233], [11.68, 12.687, 1.772], [1.27, 3.872, 8.975], [11.36, 2.436, 6.644], [1.029, 9.364, 8.867], [0.883, 3.018, 6.877], [6.324, 8.344, 4.087], [8.196, 3.399, 1.439], [5.931, 6.07, 3.047], [11.366, 9.706, 9.362], [8.03, 12.263, 0.209]]}}, "structure_relaxed_by_dft": {"cubic_cell_side_angstrom": 12.724, "positions_angstrom": {"H": [[6.853, 5.758, 6.342], [6.726, 1.336, 10.706], [5.099, 2.509, 8.73], [9.473, 1.595, 12.219], [6.522, 4.45, 8.744], [1.055, 9.222, 7.388], [9.645, 9.584, 0.338], [10.548, 9.957, 2.244], [8.849, 5.957, 12.345], [11.302, 5.65, 6.168]], "Si": [[9.398, 0.053, 2.222], [3.586, 10.332, 5.521], [2.953, 12.153, 0.565], [1.351, 6.455, 5.877], [2.931, 5.486, 9.066], [10.341, 7.918, 10.462], [7.96, 9.09, 8.204], [5.54, 10.233, 11.149], [4.582, 8.184, 10.298], [8.059, 5.37, 2.625], [5.721, 10.603, 2.69], [6.278, 12.366, 7.785], [4.526, 12.304, 11.62], [0.538, 1.402, 2.909], [7.111, 10.928, 9.497], [10.516, 3.33, 4.557], [1.47, 5.74, 0.618], [4.074, 3.171, 1.607], [3.193, 0.457, 9.943], [3.888, 4.269, 10.872], [10.328, 7.56, 3.924], [12.022, 6.717, 6.958], [12.533, 3.546, 3.406], [8.908, 6.661, 0.943], [9.726, 11.94, 6.178], [8.786, 11.383, 4.03], [8.77, 12.225, 10.659], [8.261, 3.621, 10.251], [5.079, 3.768, 3.645], [5.77, 3.524, 7.853], [11.015, 6.177, 9.038], [11.092, 6.82, 1.708], [4.58, 8.576, 7.935], [12.267, 12.711, 12.209], [12.286, 0.223, 8.75], [0.12, 9.75, 4.378], [12.272, 4.83, 1.51], [9.434, 5.44, 4.543], [12.243, 4.638, 10.228], [11.74, 3.665, 12.308], [1.25, 11.16, 12.043], [6.426, 8.939, 6.416], [8.15, 5.004, 6.466], [11.18, 2.372, 9.038], [3.994, 0.153, 7.827], [11.724, 7.812, 12.349], [5.153, 6.8, 0.924], [2.659, 1.488, 6.282], [1.342, 4.315, 5.01], [2.248, 1.576, 1.299], [6.702, 10.319, 0.52], [11.898, 0.165, 6.38], [3.628, 7.029, 6.396], [6.618, 12.294, 4.072], [1.524, 7.746, 1.68], [5.767, 11.124, 5.883], [3.637, 8.25, 4.387], [8.987, 1.521, 9.425], [11.951, 10.447, 2.342], [6.34, 0.946, 12.102], [11.295, 8.655, 5.819], [3.456, 3.475, 5.306], [3.617, 5.066, 0.347], [10.017, 9.902, 7.378], [9.493, 3.107, 12.23], [11.028, 11.801, 10.361], [1.098, 0.381, 4.923], [8.477, 8.934, 1.021], [3.311, 10.572, 7.79], [3.698, 8.399, 1.989], [4.092, 4.879, 7.071], [6.121, 2.968, 0.476], [2.315, 2.505, 10.532], [0.661, 6.502, 11.337], [6.185, 6.753, 11.377], [8.832, 5.394, 8.739], [0.743, 2.035, 12.199], [8.071, 7.375, 9.87], [8.282, 0.815, 7.317], [1.426, 11.658, 9.7], [8.907, 2.101, 3.233], [0.333, 9.423, 0.553], [6.747, 2.055, 4.198], [2.261, 7.607, 10.023], [1.979, 11.144, 4.178], [7.366, 2.741, 6.345], [3.426, 10.724, 2.318], [8.573, 9.057, 3.385], [1.31, 7.822, 3.992], [6.204, 4.324, 11.258], [11.698, 12.703, 1.779], [1.281, 3.877, 8.968], [11.362, 2.426, 6.645], [1.041, 9.375, 8.891], [0.895, 2.988, 6.884], [6.385, 8.376, 4.054], [8.211, 3.39, 1.449], [5.939, 6.08, 3.077], [11.363, 9.721, 9.373], [8.032, 12.264, 0.217]]}}, "run_times": ["melt and quenches on learned NEPs in LAMMPS, and an anneal on PET-MAD-S 1.6, 6 runs (108 to 110 atoms): 2,755 to 5,823 s each on 4 vCPUs (AMD EPYC, Intel Xeon).", "r²SCAN+rVV10 relaxation in VASP, 6 runs (108 to 110 atoms): 193 to 668 s each on 16 vCPUs (AMD EPYC, Intel Xeon).", "r²SCAN response to a field in VASP, 3 runs (108 to 110 atoms): 723 to 855 s each on 16 vCPUs (AMD EPYC, Intel Xeon).", "r²SCAN+rVV10 force constants in VASP, 3 runs (108 to 110 atoms): 276 to 1,002 s each on 16 vCPUs (AMD EPYC, Intel Xeon).", "r²SCAN+rVV10 elastic constants in VASP, 6 runs (108 to 110 atoms): 595 to 708 s each on 16 vCPUs (AMD EPYC).", "HSE06 levels in VASP, 4 runs (108 to 110 atoms): 63 to 109 s each on 16 vCPUs (AMD EPYC).", "r²SCAN optical spectrum in VASP, 4 runs (108 to 110 atoms): 214 to 519 s each on 16 vCPUs (AMD EPYC, Intel Xeon).", "r²SCAN response to a field in VASP, with no result: 49 s on 16 vCPUs (AMD EPYC)."]}